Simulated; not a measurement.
{"formula": "ZrPdCuGa", "space_group": "F-43m", "property": "plasma frequency and Fermi velocity", "method": {"name": "r²SCAN", "program": "The DFT code and BoltzTraP2 26.3.1", "known_error": "In our tests on 28 metals, its plasma frequencies missed the measured ones by 13% in the median and were mostly too high, most of all in the magnets Fe and FeSn, at 1.7 and 2.6 times the measured."}, "notes": ["BoltzTraP2 interpolated the bands from 120 irreducible k-points. The sums over the Fermi surface are at 300 K, without spin–orbit coupling. The plasma frequency is Drude's, unscreened. All electrons are taken to have one mean free path λ, which isn't calculated. Correlations that make electrons heavier are left out."], "values": {"plasma_frequency_eV": 3.9, "rms_fermi_velocity_1e5_m_per_s": 5.19, "resistivity_times_mean_free_path_1e-16_ohm_m2": 17.3}, "structure": {"cell": {"a": 6.308}, "sites": [["Zr", "4a", 0, 0, 0], ["Pd", "4c", 0.25, 0.25, 0.25], ["Cu", "4d", 0.75, 0.75, 0.75], ["Ga", "4b", 0.5, 0.5, 0.5]], "relaxed_in": "r²SCAN", "starting_structure": "a calculated one from the Alexandria database"}, "ground_state": {"method": "r²SCAN", "program": "dft", "energy_above_hull_meV_per_atom": 66, "magnetic_order": "none"}, "notes_on_the_results": {"notes": ["On their own k-mesh, these sums have 0.34 states per eV and atom at the Fermi level."]}, "run_times": {"this_property": ["r²SCAN single point with band energies, 3 runs (4 atoms, 9×9×9 k-mesh): from 7 s (bands at 56 k-points) to 15 s (bands at 320 k-points) on 4 vCPUs (AMD EPYC), summing to 30 s.", "BoltzTraP2, band interpolation and Boltzmann transport, 2 runs (4 atoms, 3 bands): 7 s (56 irreducible k-points) and 7 s (120 irreducible k-points) on 4 vCPUs (AMD EPYC).", "Together these used 2.9 vCPU-minutes."]}}